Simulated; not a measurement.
{"formula": "Na4Cu3FeO8", "space_group": "R-3m", "property": "electric field gradients and quadrupole couplings", "method": {"name": "r²SCAN+U (U = 3 eV on Cu and 2.5 eV on Fe)", "program": "dft", "known_error": "In our tests on 74 crystals, none a known magnet or with a U, 83 quadrupole couplings lay typically 10% from the measured ones, but small ones can be far off, and in four salts with nearly degenerate d orbitals Fe's Mössbauer splittings were mostly 1.6 to 3 times too large."}, "notes": ["The gradients are for atoms at rest. Vzz is the tensor's principal value of largest size. A coupling is the size of eQVzz/h, for the isotope's tabulated quadrupole moment Q (Stone, IAEA, INDC(NDS)-0833, 2021). A site's number counts its element's sites in the structure's order.", "The gradients are those of the magnetic state, whose order, uneven filling of the orbitals or slight distortion can give a site a gradient or an asymmetry that the structure's symmetry forbids. Where it makes a site's atoms differ, the largest is given. An NQR line leaves out the hyperfine field of that order, which would split it.", "The remaining notes are on the crystal's structure and ground state.", "In our tests on ten oxides and oxychlorides of divalent Cu, the gap in r²SCAN with a U missed measured ones by 0.4 eV on average, and was from 1.0 too narrow to 0.4 too wide.", "r²SCAN+U can choose the wrong magnetic order, or give one to a crystal that really has none.", "Where Cu is beyond divalent, the gap and the moments can be false: r²SCAN with a U gave both to LaCuO₃, whose films are paramagnetic metals (Wang et al., arXiv:2504.07369, 2025)."], "values": {"sites": {"Na1": {"Vzz_1e21_V_per_m2": -1.44, "asymmetry": 0.0, "isotope": "23Na", "quadrupole_coupling_size_MHz": 3.62, "highest_NQR_line_MHz": 1.81}, "Na2": {"Vzz_1e21_V_per_m2": -1.2, "asymmetry": 0.28, "isotope": "23Na", "quadrupole_coupling_size_MHz": 3.02, "highest_NQR_line_MHz": 1.53}, "Cu": {"Vzz_1e21_V_per_m2": 0.87, "asymmetry": 0.78, "Vzz_axis": "towards a neighbouring O", "isotope": "63Cu", "quadrupole_coupling_size_MHz": 4.64, "highest_NQR_line_MHz": 2.54}, "Fe": {"Vzz_1e21_V_per_m2": 2.55, "asymmetry": 0.0}, "O1": {"Vzz_1e21_V_per_m2": -1.66, "asymmetry": 0.0, "isotope": "17O", "quadrupole_coupling_size_MHz": 1.03, "highest_NQR_line_MHz": 0.309}, "O2": {"Vzz_1e21_V_per_m2": -4.73, "asymmetry": 0.24, "isotope": "17O", "quadrupole_coupling_size_MHz": 2.93, "highest_NQR_line_MHz": 0.869}}}, "structure": {"cell": {"a": 5.972, "c": 15.833}, "sites": [["Na", "3a", 0, 0, 0], ["Na", "9e", 0.5, 0, 0], ["Cu", "9d", 0.5, 0, 0.5], ["Fe", "3b", 0, 0, 0.5], ["O", "6c", 0, 0, 0.2328], ["O", "18h", 0.1675, 0.8325, 0.5679]], "relaxed_in": "r²SCAN+U (U = 3 eV on Cu and 2.5 eV on Fe)", "starting_structure": "a calculated one, made by putting other elements into a structure from the Materials Project or the Crystallography Open Database and relaxing it with the learned potential PET-OMat"}, "ground_state": {"method": "r²SCAN+U", "program": "dft", "energy_above_hull_meV_per_atom": 35, "magnetic_order": "antiferromagnetic"}, "notes_on_the_results": {"notes": ["By Löwdin's projections, Cu's d orbitals hold 9.08 electrons, and dxy + dx²−y² − (dxz + dyz)/2 − dz² is +0.02, with z along the axis of Vzz. These counts move charge from anions to cations, so they compare only between sites with like neighbours, and to about 0.03 electron. A positive imbalance makes Vzz more positive, but uneven p orbitals, which aren't counted, often outweigh it."]}, "run_times": {"this_property": ["r²SCAN+U single point with electric field gradients (32 atoms, 200 k-points, spin-polarised): 2.6 min on 4 vCPUs (AMD EPYC).", "r²SCAN+U single point (32 atoms, 200 k-points, spin-polarised): 30 s on 16 vCPUs (AMD EPYC 9R45).", "Together these used 18 vCPU-minutes."]}}